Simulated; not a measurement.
{"formula": "BaCu2Ga", "space_group": "Pmmn", "property": "relaxed structure and formation energy", "method": {"name": "r²SCAN", "program": "dft", "known_error": "On alloys and other crystals with few anions or none in our tests, it missed measured formation enthalpies by 0.05 eV per atom and volumes by 1.5% on average. Its competing phases and elements may have used any of our builds. Put on one zero, their energies agreed within 0.13 meV per atom in nine of ten, but about one magnetic run in fifty ended in another state."}, "notes": ["A learned potential took the relaxation's first steps, and DFT finished it. No distortion of lower symmetry was looked for, except any that an order of spins or orbitals brings, so the crystal may be unstable against one.", "The hull is built from a list of measured and predicted phases of these elements, in the same method. Most of those were relaxed by a learned potential and then loosely by DFT, which in a few left the potential's cell as it was.", "In our tests the cohesive energies of 22 transition metals missed by 0.4 eV per atom on average, and a compound carries its elements' errors in proportion.", "The states at the Fermi level are averaged over about 0.1 eV.", "The formation energy is relative to bcc Ba, fcc Cu and α-Ga."], "structure": {"origin_choice": 2, "cell": {"a": 4.311, "b": 6.817, "c": 6.096}, "sites": [["Ba", "2a", 0.25, 0.25, 0.1056], ["Cu", "4e", 0.25, 0.0645, 0.5812], ["Ga", "2b", 0.25, 0.75, 0.3724]], "relaxed_in": "r²SCAN", "before_relaxation": {"source": "a calculated one from the Alexandria database", "space_group": "Pmmn", "origin_choice": 2, "cell": {"a": 4.375, "b": 6.817, "c": 6.166}, "sites": [["Ba", "2a", 0.25, 0.25, 0.1091], ["Cu", "4e", 0.25, 0.0616, 0.5865], ["Ga", "2b", 0.25, 0.75, 0.3644]]}}, "values": {"formation_energy_eV_per_atom": -0.237, "energy_above_hull_meV_per_atom": 19, "cohesive_energy_eV_per_atom": 3.4, "band_gap_eV": 0.0, "states_at_fermi_level_per_eV_per_atom": 0.48, "unenhanced_sommerfeld_coefficient_mJ_per_K2_per_mol_of_atoms": 1.14, "density_g_per_cm3": 6.19, "volume_Å3_per_atom": 22.39, "magnetic_order": "none", "dimensions_of_bonding": 3, "is_polar": false, "nearest_neighbours_Å": {"Cu–Ga": 2.49, "Ba–Cu": 3.16}, "neighbours": {"Ba": "8 Cu (2 at 3.16, 2 at 3.44 and 4 at 3.59 Å) and 6 Ga (2 at 3.62, 2 at 3.78 and 2 at 3.84 Å)", "Cu": "3 Ga (1 at 2.49 and 2 at 2.52 Å), 3 Cu at 2.53 Å and 4 Ba (1 at 3.16, 1 at 3.44 and 2 at 3.59 Å)", "Ga": "6 Cu (2 at 2.49 and 4 at 2.52 Å) and 6 Ba (2 at 3.62, 2 at 3.78 and 2 at 3.84 Å)"}, "lowest_mixture_of_other_formulas": [{"formula": "BaCuGa", "space_group": "P2_13", "share_of_atoms": 0.75, "formation_energy_eV_per_atom": -0.341, "structure_is_from": "Alexandria"}, {"formula": "Cu", "share_of_atoms": 0.25}], "energy_above_that_mixture_meV_per_atom": 19}, "notes_on_the_results": {"notes": ["Another structure of this formula, one from the Materials Project in space group R-3m, lies 14 meV per atom below the crystal. That structure has a formation energy of −0.251 eV per atom and 22.5 Å³ per atom, and is listed with 4 atoms in its primitive cell. On its own mesh of k-points, that structure's gap is zero in r²SCAN. The Materials Project or the COD lists a sample in that space group.", "No lower state came from starting with parallel spins."]}, "run_times": {"relaxation_and_ground_state": ["The learned potential PET-MAD, first guess at the structure, which DFT may not use (8 atoms): 14 s on 4 vCPUs (AMD EPYC).", "r²SCAN single point, 5 runs (8 atoms): from 7 s (200 k-points, light settings) to 45 s (480 k-points) on 4 vCPUs, summing to 2.2 min.", "r²SCAN relaxation, 2 runs (8 atoms, 5 steps): 14 s (210 k-points) and 16 s (480 k-points) on 16 vCPUs (Intel Xeon).", "r²SCAN single point with band energies (8 atoms, 240 k-points, bands at 220 k-points): 6 s on 16 vCPUs (AMD EPYC).", "Together these used 19 vCPU-minutes."]}}